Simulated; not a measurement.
{"formula": "ScTaIr2Sb2", "space_group": "Pmn2_1", "property": "Seebeck coefficient against doping and temperature", "of": {"carriers": "holes"}, "method": {"name": "Boltzmann equation at a constant relaxation time, on r²SCAN's bands with spin–orbit coupling", "program": "The DFT code and BoltzTraP2 26.3.1", "known_error": "In our tests on 18 doped crystals with gaps under 1 eV in r²SCAN, it missed 76 measured coefficients by 24 μV/K in the median, and nine in ten by under 100. Our checks add no k-points between the lines that a note describes, so a value can occasionally be off by several times what they show, above all where many bands cross near an edge, as in a supercell."}, "notes": ["In an intermetallic compound of a transition metal, HSE06 can make the gap far too wide.", "Each mass is that of one parabolic band with as many holes and the same conductivity or Seebeck coefficient. Those are of the holes alone, and count the undoped crystal's own among them.", "While one sign of carrier conducts, the coefficient depends on how the relaxation time changes with energy, and not on its length. The second set of values has scattering in proportion to the density of states, which in doped crystals missed measurements by more, nearly always falling short, and sometimes had the wrong sign.", "The highest power factor is sought among the dopings of 10¹⁷ to 10²¹ per cm³ that give the coefficient the carriers' own sign, and leave the Fermi level within 0.5 eV of the gap.", "Doping only moves the Fermi level in the static crystal's bands, which is crude at 10²¹ per cm³. Phonon drag and polarons are left out, and whether the crystal can be so doped or so heated isn't calculated.", "The remaining notes are on the crystal's structure and ground state.", "With spin–orbit coupling a gap in r²SCAN is usually too narrow, so it needn't be nearer the real one than the gap without."], "caution": "Some of these results are doubtful; see the notes after them.", "values": {"net_doping_per_cm3": [1e+18, 1e+19, 1e+20, 1e+21], "seebeck_coefficient_microvolt_per_K": {"300 K": [492, 298, 122, 30], "600 K": [571, 379, 188, 62], "900 K": [176, 413, 238, 95]}, "seebeck_coefficient_with_scattering_by_density_of_states_microvolt_per_K": {"300 K": [425, 235, 91, -7], "600 K": [517, 329, 145, 0], "900 K": [50, 351, 184, 18]}, "seebeck_coefficient_by_axis_microvolt_per_K": {"a": {"300 K": [496, 301, 123, 21], "600 K": [573, 378, 185, 51], "900 K": [349, 418, 233, 86]}, "b": {"300 K": [409, 214, 58, 108], "600 K": [524, 400, 268, 163], "900 K": [-393, 404, 386, 202]}, "c": {"300 K": [490, 296, 122, 37], "600 K": [569, 380, 190, 67], "900 K": [23, 404, 241, 92]}}, "conductivity_over_relaxation_time_1e18_per_ohm_m_s": {"300 K": [0.044, 0.43, 3.8, 21], "600 K": [0.036, 0.35, 3.3, 20], "900 K": [0.077, 0.3, 2.8, 19]}, "conductivity_over_relaxation_time_by_axis_1e18_per_ohm_m_s": {"a": {"300 K": [0.09, 0.89, 8.1, 40], "600 K": [0.075, 0.74, 7.0, 39], "900 K": [0.13, 0.62, 5.8, 36]}, "b": {"300 K": [0.0027, 0.024, 0.1, 2.7], "600 K": [0.0015, 0.014, 0.12, 3.1], "900 K": [0.018, 0.02, 0.18, 3.4]}, "c": {"300 K": [0.038, 0.37, 3.3, 19], "600 K": [0.031, 0.3, 2.8, 19], "900 K": [0.082, 0.27, 2.4, 17]}}, "undoped_seebeck_coefficient_microvolt_per_K": {"600 K": -30, "900 K": -44}, "undoped_seebeck_coefficient_with_scattering_by_density_of_states_microvolt_per_K": {"600 K": -233, "900 K": -142}, "undoped_seebeck_coefficient_by_axis_microvolt_per_K": {"a": {"600 K": 283, "900 K": 182}, "b": {"600 K": -695, "900 K": -481}, "c": {"600 K": -234, "900 K": -198}}, "undoped_conductivity_over_relaxation_time_1e18_per_ohm_m_s": {"600 K": 0.0039, "900 K": 0.072}, "undoped_conductivity_over_relaxation_time_by_axis_1e18_per_ohm_m_s": {"a": {"600 K": 0.0058, "900 K": 0.11}, "b": {"600 K": 0.0013, "900 K": 0.024}, "c": {"600 K": 0.0045, "900 K": 0.086}}, "undoped_carriers_of_each_sign_per_cm3": {"600 K": 5.1e+16, "900 K": 1.1e+18}, "fermi_level_below_the_valence_band_top_eV": {"300 K": [-0.08, -0.02, 0.07, 0.3], "600 K": [-0.22, -0.1, 0.03, 0.29], "900 K": [-0.35, -0.21, -0.02, 0.26]}, "conductivity_mass_in_electron_masses": {"300 K": [0.65, 0.66, 0.73, 1.4], "600 K": [0.79, 0.79, 0.85, 1.4], "900 K": [0.95, 0.95, 1.0, 1.5]}, "seebeck_mass_in_electron_masses": {"300 K": [0.99, 1.0, 0.99, 0.99], "600 K": [0.95, 0.95, 0.93, 1.0], "900 K": [0.96, 0.96, 0.96, 1.1]}, "highest_power_factor_over_relaxation_time_1e10_W_per_m_K2_s": {"300 K": 6.0, "600 K": 12, "900 K": 18}, "doping_at_that_power_factor_per_cm3": {"300 K": 6e+19, "600 K": 1e+20, "900 K": 3e+20}, "seebeck_coefficient_at_that_power_factor_microvolt_per_K": {"300 K": 155, "600 K": 170, "900 K": 161}, "gap_of_these_bands_eV": 0.73}, "structure": {"cell": {"a": 4.419, "b": 8.841, "c": 6.244}, "sites": [["Sc", "2a", 0, 0.1243, 0], ["Ta", "2a", 0, 0.623, 0.013], ["Ir", "2a", 0, 0.3865, 0.2726], ["Ir", "2a", 0, 0.8612, 0.2415], ["Sb", "2a", 0, 0.12, 0.4972], ["Sb", "2a", 0, 0.6315, 0.5181]], "relaxed_in": "r²SCAN", "starting_structure": "a calculated one from the Open Quantum Materials Database"}, "ground_state": {"method": "r²SCAN", "program": "dft", "energy_above_hull_meV_per_atom": 0, "magnetic_order": "none"}, "notes_on_the_results": {"notes": ["The undoped crystal's own electrons and holes change the coefficient by 10 μV/K or more up to 10¹⁹ per cm³ at 900 K, and the second set's often at heavier doping and lower temperature too. Those values hang on the gap, and on giving electrons and holes the same relaxation time. HSE06 gives these bands a gap of 1.12 eV.", "The bands have a gap of 0.73 eV, against a gap of 0.86 eV without spin–orbit coupling.", "Within 0.3 eV of their top, the valence bands have maxima at Γ (one valley) and at Γ (one valley, 0.29 eV lower).", "The sums count the calculated bands' states within 1.2 eV of the band edges, with BoltzTraP2's limit on the Fermi function's argument (fd._FD_XMAX) set to 60. For the second set, our script finds the mean squared velocity at each energy in bins of 0.005 meV, on up to eight randomly shifted k-meshes.", "BoltzTraP2 interpolated the bands from 521 k-points that symmetry leaves distinct, and misses further points near the edges by about 2 meV. The crystal's lattice planes lie up to 8.8 Å apart, so each k-point near a band edge was put on a line of 12 across the zone, at right angles to those planes. As a check, the sums were repeated with lines of half as many, and with a Fourier series that is smoother from one line to the next, each time with other random shifts. That changes the given tables of Seebeck coefficients and conductivities by 3% or less, with a coefficient's size taken as at least 86 μV/K and at most 500.", "The undoped values hang on the gap, and the coefficient above all on the assumption that electrons and holes have the same relaxation time. At 600 K they hold only for a perfect crystal, since a real one's defects can outnumber so few carriers. At 300 K so few carriers cross the gap that they aren't given.", "The values without an axis are for grains of all orientations side by side. It can conduct under 5% as well along b as it does at best, so the coefficient there is of little use, and a few carriers of the other sign can set it.", "The remaining notes are on the crystal's structure and ground state.", "Without spin–orbit coupling, a narrow gap in r²SCAN of a compound of Sb, Te, Hg or Tl can be too wide as well as too narrow."]}, "run_times": {"this_property": ["r²SCAN+SOC single point with band energies, 4 runs (12 atoms, 80 k-points): from 40 s (bands at 36 k-points) to 1.7 min (bands at 118 k-points) on 16 vCPUs, summing to 3.9 min.", "r²SCAN+SOC single point with band energies, 2 runs (12 atoms, 80 k-points, bands at 144 k-points): 2.9 to 3.3 min each on 16 vCPUs (Intel Xeon).", "BoltzTraP2, band interpolation and Boltzmann transport, 3 runs (12 atoms, 22 bands): from 29 s (521 irreducible k-points) to 42 s (392 irreducible k-points) on 4 vCPUs (Intel Xeon), summing to 1.8 min.", "BoltzTraP2, band interpolation and search for valleys (12 atoms, 22 bands, 239 irreducible k-points): 9 s on 4 vCPUs (AMD EPYC).", "Together these used 2.8 vCPU-hours."]}}